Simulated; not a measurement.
{"formula": "C5H10ClN3", "space_group": "P2_1/c", "property": "band gap", "method": {"name": "HSE06, without phonons or spin–orbit coupling, but for the values that name the coupling", "program": "dft", "known_error": "In our tests on crystals of molecules or rare-gas atoms, HSE06's gap was 2 to 4.6 eV narrower than our G₀W₀'s and 3.8 narrower than one measured band gap, though 0.3 above one edge of absorption."}, "notes": ["Coordinates of k are in the reciprocal axes of the conventional cell."], "values": {"band_gap_eV": 5.55, "gap_type": "indirect", "valence_top_at": "zone-boundary point k = (0.5, 0, 0)", "conduction_bottom_at": "Γ", "least_direct_gap_eV": 5.97, "least_direct_gap_at": "Γ", "band_gap_with_spin_orbit_eV": 5.55}, "structure": {"cell": {"a": 4.503, "b": 9.112, "c": 17.648, "beta": 104.69}, "sites": [["C", "4e", 0.0627, 0.0507, 0.359], ["C", "4e", 0.1022, 0.2277, 0.4682], ["C", "4e", 0.11, 0.6303, 0.0921], ["C", "4e", 0.1179, 0.0932, 0.2892], ["C", "4e", 0.3438, 0.6175, 0.8258], ["H", "4e", 0.0445, 0.1877, 0.2526], ["H", "4e", 0.0795, 0.129, 0.0574], ["H", "4e", 0.1487, 0.7222, 0.9464], ["H", "4e", 0.2033, 0.1868, 0.9393], ["H", "4e", 0.226, 0.5515, 0.0626], ["H", "4e", 0.2463, 0.6369, 0.5135], ["H", "4e", 0.2873, 0.1641, 0.506], ["H", "4e", 0.2884, 0.6988, 0.1292], ["H", "4e", 0.373, 0.5159, 0.7193], ["H", "4e", 0.4736, 0.7169, 0.8249], ["N", "4e", 0.0686, 0.6993, 0.4805], ["N", "4e", 0.2061, 0.5819, 0.8814], ["N", "4e", 0.2954, 0.5147, 0.7693], ["Cl", "4e", 0.4946, 0.0122, 0.1112]], "relaxed_in": "r²SCAN+rVV10", "starting_structure": "a measured one from the Crystallography Open Database"}, "ground_state": {"method": "r²SCAN+rVV10", "program": "dft", "energy_above_hull_meV_per_atom": 127, "band_gap_eV": 4.66, "magnetic_order": "none"}, "notes_on_the_results": {"notes": ["Spin–orbit coupling doesn't change the gap in r²SCAN on this structure, and so is taken not to change HSE06's."]}, "run_times": {"this_property": ["HSE06 single point with band energies (76 atoms, 8 k-points, bands at 5 k-points): 30 s on 16 vCPUs (Intel Xeon).", "r²SCAN single point, 2 runs (76 atoms): 9 s (16 k-points) and 36 s (56 k-points) on 16 vCPUs.", "r²SCAN single point with band energies, 2 runs (76 atoms, 16 k-points): 16 s (bands at 39 k-points) and 18 s (bands at 27 k-points) on 16 vCPUs (AMD EPYC).", "r²SCAN+SOC single point with band energies (76 atoms, 16 k-points, with a search for the band edges over many further k-points): 30 s on 16 vCPUs (Intel Xeon).", "Together these used 37 vCPU-minutes.", "Of these, the runs added for a study of the band edges with spin–orbit coupling (methods run: r²SCAN, r²SCAN+SOC) used 29 vCPU-minutes.", "A calculation may also rest on runs that weren't added for it."]}}